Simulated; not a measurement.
{"formula": "LiSO3F", "space_group": "C2/m", "property": "effective masses", "method": {"name": "r²SCAN+rVV10 without spin–orbit coupling or phonons, as the bare bands' conductivity masses, averaged over each edge's carriers at 300 K", "program": "The DFT code and BoltzTraP2 26.3.1", "known_error": "We have no test on bands as narrow as its holes', whose masses depend strongly on the functional, and whose real carriers often hop as small polarons, while in our tests the electrons' masses of 12 semiconductors were 8% off HSE06's."}, "notes": ["The layers lie in the ab plane.", "A carrier's mass is the harmonic mean over directions.", "The distance to the next band is the least at one k-point, among the states within 0.1 eV of the edge.", "A density-of-states mass gives the effective density of states at 300 K, and can lie under the conductivity mass where a band isn't parabolic.", "The remaining notes are on the crystal's structure and ground state.", "The gap in r²SCAN+rVV10 is typically 20 to 30% too narrow, by our tests."], "structure": {"cell": {"a": 8.436, "b": 7.458, "c": 4.649, "beta": 92.42}, "sites": [["Li", "4g", 0, 0.1929, 0], ["S", "4i", 0.2915, 0, 0.2948], ["O", "4i", 0.1248, 0, 0.1994], ["O", "8j", 0.1267, 0.3361, 0.7642], ["F", "4i", 0.2839, 0, 0.6321]], "relaxed_in": "r²SCAN+rVV10", "starting_structure": "a measured one from the Crystallography Open Database"}, "values": {"electron_mass_mₑ": 0.65, "electron_masses_by_direction_mₑ": {"at 14° from the normal to the ab plane": 0.59, "at 14° from a": 0.68, "along b": 0.68}, "electron_mass_within_layers_mₑ": 0.68, "electron_density_of_states_mass_mₑ": 0.64, "effective_density_of_conduction_states_at_300_K_per_cm3": 1.3e+19, "conduction_bottom_at": "Γ", "distance_to_the_next_conduction_band_eV": 1.8, "hole_mass_mₑ": 10, "hole_masses_by_direction_mₑ": {"at 2° from a": 8.2, "along b": 8.8, "at 2° from the normal to the ab plane": 19}, "hole_mass_within_layers_mₑ": 8.5, "hole_density_of_states_mass_mₑ": 8.2, "effective_density_of_valence_states_at_300_K_per_cm3": 5.9e+20, "valence_top_at": "Γ", "distance_to_the_next_valence_band_eV": 0.05}, "ground_state": {"method": "r²SCAN+rVV10", "program": "dft", "energy_above_hull_meV_per_atom": 0, "magnetic_order": "none"}, "notes_on_the_results": {"notes": ["The remaining notes are on the crystal's structure and ground state.", "Its volume ends 10% smaller and its cell's c ends 7% shorter than in the measured structure from which it began. The calculation leaves out thermal and zero-point expansion."]}, "run_times": {"this_property": ["r²SCAN+rVV10 single point with band energies, 5 runs (12 atoms, 64 k-points): from 5 s (bands at 109 k-points) to 8 s (bands at 320 k-points) on 16 vCPUs (AMD EPYC), summing to 32 s.", "BoltzTraP2, band interpolation and Boltzmann transport (12 atoms, 3 bands, 337 irreducible k-points): 5 s on 4 vCPUs (Intel Xeon).", "Together these used 8.9 vCPU-minutes."]}}